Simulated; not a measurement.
{"formula": "Ge2OF4", "space_group": "Cc", "property": "refractive index and optical absorption", "method": {"name": "r²SCAN+rVV10 by independent particles, moved to HSE06's gap, without excitons, local fields, phonons or spin–orbit coupling", "program": "dft", "known_error": "In our tests on 54 crystals with direct gaps over 1.2 eV, it missed the refractive index measured below the gap by 3% on average, while Abbe numbers were about a quarter too high, and absorption near the edge was often only half the measured."}, "notes": ["Local fields would lower the index and the absorption most for light polarised perpendicular to its chains.", "Coordinates of k are in the reciprocal axes of the conventional cell.", "The remaining notes are on the crystal's structure and ground state.", "The gap of a halide in r²SCAN+rVV10 is typically 25 to 35% too narrow, by our tests."], "caution": "The crystal's structure or ground state is in some doubt; see the notes after the results.", "values": {"refractive_index_at_long_wavelengths": 1.57, "electronic_permittivity": 2.46, "refractive_index_at_589_nm": 1.59, "refractive_index_at_589_nm_by_polarisation": {"at 56° from a": 1.57, "at 24° from c": 1.6, "along b": 1.61}, "birefringence_at_long_wavelengths": 0.036, "birefringence_at_589_nm": 0.04, "abbe_number": 34, "onset_of_direct_absorption_at_1_per_μm_eV": 5.37, "onset_above_band_gap_eV": 0.22, "onset_of_direct_absorption_at_10_per_μm_eV": 5.62, "direct_absorption_at_589_nm_per_μm": 0, "efficiency_of_an_ideal_solar_cell_0.5_μm_thick_by_direct_absorption_percent": 0.0}, "structure": {"cell": {"a": 5.458, "b": 18.703, "c": 5.25, "beta": 121.46}, "sites": [["Ge", "4a", 0, 0.0539, 0], ["Ge", "4a", 0.0361, 0.335, 0.6985], ["O", "4a", 0.249, 0.1264, 0.1844], ["F", "4a", 0.0463, 0.3283, 0.3803], ["F", "4a", 0.1176, 0.253, 0.8659], ["F", "4a", 0.2304, 0.0105, 0.8584], ["F", "4a", 0.3431, 0.3844, 0.9287]], "relaxed_in": "r²SCAN+rVV10", "starting_structure": "a calculated one from the Alexandria database"}, "ground_state": {"method": "r²SCAN+rVV10", "program": "dft", "energy_above_hull_meV_per_atom": 121, "magnetic_order": "none"}, "notes_on_the_results": {"notes": ["Every transition is moved up by 0.86 eV, which makes the least direct gap 5.37 eV, as in HSE06. The band gap in HSE06 is 5.15 eV, and without phonons nothing is absorbed between the two.", "The transition across r²SCAN+rVV10's least direct gap, at the zone-boundary point k = (0, 1, 0), is weak: its Kane energy 2|p|²/m is 0.19 eV, as a mean over polarisations. The first transition at that point whose mean Kane energy is 1 eV or more lies 0.71 eV higher.", "Up to 12 eV, the mean ε₂, smoothed by 0.1 eV, has peaks of 3.0 at 6.1 eV, 2.2 at 7.3 eV and 2.2 at 8.7 eV.", "The onsets share the error of HSE06's gap. In our tests on crystals other than halides to which it gave 4 to 6 eV, HSE06 missed 14 measured band gaps by 0.4 eV on average, nearly always too narrow, and 28 edges of absorption by as much, either way.", "The remaining notes are on the crystal's structure and ground state.", "The crystal's relaxation moved far from the starting structure."]}, "run_times": {"this_property": ["HSE06 single point with band energies (14 atoms, 32 k-points, bands at 3 k-points): 25 s on 16 vCPUs (AMD EPYC).", "r²SCAN+rVV10 single point with independent-particle optics (14 atoms, 90 k-points, 109 bands, k·p interpolation between the k-points): 66 s on 4 vCPUs (AMD EPYC).", "r²SCAN+rVV10 single point with independent-particle optics (14 atoms, 90 k-points, 1 k-point for the optics, 29 empty bands): 52 s on 4 vCPUs (AMD EPYC).", "Together these used 15 vCPU-minutes."]}}